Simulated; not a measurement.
{"formula": "AgCuS", "space_group": "Pnma", "property": "point defect", "of": {"defect": "interstitial Cu"}, "method": {"name": "HSE06 supercell at one k-point, with the atoms held where r²SCAN left them after a search in PBEsol, and corrected for its size", "program": "VASP 6.6.1, with our DFT code for the band gap and the permittivities, and pydefect 0.10.1 for the correction"}, "notes": ["Charges from +3 to −1 were calculated, in a supercell of 48 atoms whose images lie 10.3 Å apart. There, at one mean-value k-point, away from Γ, VASP relaxed ten defect structures with PBEsol, and then, with r²SCAN, the best at each charge that the defect held. A relaxation stops, often at its first step in the second functional, once it is predicted to gain under 4 meV more in the first or 8 meV in the second, and that gain is counted. One that runs out of steps may have up to 50 meV left. The size correction (after Kumagai and Oba) uses a static permittivity of 12 to 22 by axis.", "Where Cu has a partly filled d or f shell, its levels are less sure, since its structures and spins come from semilocal functionals, and a hybrid too can misplace such a shell.", "Only its likeliest places were calculated, so a lower one may have been missed. Only the nearest neighbours are listed, so longer bonds may be left out.", "A shallow level's depth isn't the hybrid's own, since the model takes its mass and permittivity from the study in r²SCAN.", "The remaining notes are on the crystal's structure and ground state.", "A measured crystal that otherwise matches it is reported with a distortion to a lower symmetry, which the calculated one lacks.", "r²SCAN puts Cu's and Ag's filled d levels too high, so such a compound's gap is typically 0.6 to 1.1 eV too narrow, and can close."], "caution": "Some of these results are doubtful; see the notes after them.", "structure": {"cell": {"a": 8.156, "b": 3.98, "c": 6.577}, "sites": [["Ag", "4c", 0.0127, 0.25, 0.1787], ["Cu", "4c", 0.24, 0.25, 0.8015], ["S", "4c", 0.2268, 0.25, 0.4519]], "relaxed_in": "r²SCAN", "starting_structure": "a measured one from the Crystallography Open Database"}, "values": {"host_band_gap_eV": 1.22, "stable_charges": [1, 0], "transition_levels": [{"charges": "+1/0", "above_valence_band_eV": 1.13, "below_conduction_band_eV": 0.09, "kind": "shallow donor"}]}, "ground_state": {"method": "r²SCAN", "program": "our DFT code", "energy_above_hull_meV_per_atom": 17, "magnetic_order": "none"}, "notes_on_the_results": {"notes": ["VASP then ran HSE06 on three of the defect's structures and on the perfect cell, with the atoms held. Those are the states that were stable in r²SCAN or might become so, with any other spin that lay lowest in PBEsol but that neither of the two could hold, and the hybrid hasn't tested any other charge. The valence-band top is the perfect cell's highest level, moved by r²SCAN's step from its k-point to the true top, and the gap of 1.2 eV is HSE06's by our DFT code.", "As the Fermi level rises through the gap, the defect's charge goes from +1 to 0. (+1/0) is shallow: no deeper state of its electron was found, and a hydrogen-like model with a calculated band mass of 1.6 free-electron masses binds it by roughly 0.091 eV. No negative state was found to be stable in the gap (though the crossing (+1/−1) lies only 0.21 eV inside the conduction band).", "Counting from the valence-band top, the study from r²SCAN's energies, in the same gap, has (+1/0) shallow, about 0.091 eV from the conduction-band bottom by a hydrogen-like model.", "At a charge of +1, it has 2 S at 2.20 Å and 2 Cu at 2.59 to 2.63 Å.", "In HSE06 some of the charge is in a band at a charge of 0, so that state is left out.", "These further numbers aren't settled. A state at a charge of 0 isn't counted, since some of the charge is in a band. If it is counted, then by HSE06's own states, at +1, 0 and −1, (+1/0) lies 0.25 eV inside the conduction band. The energy of so spread an electron depends on the cell. At its one k-point, the perfect crystal's lowest empty level lies 0.52 eV above the conduction-band bottom, and the electron gains up to 0.15 eV by exchange with itself.", "The remaining notes are on the crystal's structure and ground state.", "The crystal's relaxation began in space group Pmc2_1 with 12 atoms in the primitive cell, and ended within 0.03 Å of the higher symmetry of space group Pnma."], "on_the_method": {"known_error": "This sort of defect wasn't checked systematically, but donors' levels deeper than 0.1 eV were 0.3 eV from measured ones on average, and anion vacancies' 0.5 eV."}}, "run_times": {"this_property": ["Our DFT code, r²SCAN single point, 2 runs (12 atoms): 11 s (54 k-points) and 27 s (200 k-points) on 4 vCPUs (AMD EPYC).", "Our DFT code, HSE06 single point with band energies (12 atoms, 72 k-points, bands at 2 k-points): 1.9 min on 16 vCPUs (AMD EPYC).", "Our DFT code, r²SCAN single point with band energies (12 atoms, 108 k-points, bands at 4 k-points): 17 s on 4 vCPUs (AMD EPYC).", "Our DFT code, r²SCAN DFPT Γ-point phonons, permittivity and Born charges with their ground state (12 atoms, 200 k-points, further k-points of its own for the field's response): 2.9 min on 16 vCPUs (AMD EPYC).", "pydefect, finite-size charge corrections, 12 runs: 2 to 3 s each on 4 vCPUs (AMD EPYC), summing to 28 s.", "Its runs, timed or not, include those on the perfect crystal, and the semilocal search for the defect's structures."]}}